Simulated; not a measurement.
{"molecule": "IrOBr3", "what": "The cross section and rate for the ionisation of tribromooxoiridium by electrons, with its polarisability, in the gas", "formula": "Br3IrO", "about": "Each species is calculated as one molecule in vacuum, in its lowest form found. Molecules are chosen to fill series, and some have never been made.", "series": ["The ions of MOBr3, in the gas", "The ions of Ir(O)X3, in the gas", "The ions of IrOBrₙ, in the gas"], "method": {"structure": "The lowest form found of the neutral, a singlet, from starts that the learned potential OrbMol-v2 proposed. It was relaxed in ωB97X-D3(BJ), in PySCF.", "cross_section": "The binary-encounter-Bethe (BEB) model of Kim and Rudd (Phys. Rev. A 50, 3954), a formula with no fitted constant, on the binding and kinetic energies of Hartree–Fock orbitals from PySCF 2.15.1. Those are in def2-TZVP. The level with the largest share (89%) of the orbital that ωB97X-D3(BJ)'s ion lacks is moved to ωB97M-V's vertical ionisation energy, as is any that lies above that, and the others keep Hartree–Fock's energies, which are often too deep. The rates depend strongly on those levels, so they're rougher than the peak. It's the total over all the ions that a collision gives, but leaves out excitation followed by autoionisation. Orbitals of like energies are listed together. Atoms beyond Ne have that basis uncontracted, and SBKJC core potentials, after Huo and Kim (Chem. Phys. Lett. 319, 576). Ionisation from those cores is left out.", "on_G₀W₀'s_levels": "The same sum, on ωB97X-D3(BJ)'s orbitals in that basis, with their binding energies from PySCF's G₀W₀ (density-fitted, by analytic continuation), and with no level moved. Each estimates a band of the photoelectron spectrum, without spin–orbit coupling, though beyond about 20 eV a real band often breaks up into satellites. Levels that DFT puts deeper than 40 eV only keep DFT's energies, and are marked so. A level's make-up is Löwdin's, in the free atoms' orbitals.", "dipole_and_polarisability": "ωB97M-V without its VV10 term, in PySCF, with all electrons in x2c-TZVPPall and diffuse functions. The polarisability is the electronic part alone, from the dipole in small static fields."}, "checks_against_measurements": ["On 1 measured peak cross section of a transition metal's compound, BEB on Hartree–Fock's levels is off by 0.30 Å² (2.0%), but that is too few to judge. BEB on G₀W₀'s levels is off by 9.7%.", "The rates, and the cross sections away from the peak, aren't checked.", "On 23 measured first photoelectron bands of transition metals' compounds (mostly closed shells), G₀W₀ is off by a mean of 0.25 eV (2.6%) and at most 0.7 eV, which passes the limit of 5% that was set beforehand. Their deeper levels aren't checked.", "On 16 measured polarisabilities (of hydrides, halides, three metallocenes and OsO4), ωB97M-V is off by a mean of 0.31 Å³ (3.6%), which passes the limit of 6% that was set beforehand, as do its trends. It had no case like this one, so this counts as unchecked."], "doubts": ["Some of these results are doubtful; see the notes after them."], "vertical_ionisation_energy_eV": {"ωB97M-V": 9.79, "PBE0-D3(BJ)": 9.44, "r²SCAN-D4": 9.13, "B2GP-PLYP-D3(BJ)": 9.56, "CCSD(T)": 9.56}, "Hartree–Fock_orbitals_[binding_eV,kinetic_eV,electrons]": [[11.2, 36.1, 4, "moved to the ionisation energy"], [11.7, 19.5, 2], [11.9, 21.5, 4], [13.2, 21.1, 2], [13.8, 31.1, 4], [15.0, 20.8, 2], [16.1, 45.7, 4], [18.3, 64.1, 2], [18.4, 53.2, 4], [28.8, 14.4, 6], [36.6, 81.4, 2], [71.8, 60.5, 6], [119.4, 46.0, 2], [562.5, 794.7, 2]], "BEB_cross_section_Å²": {"10 eV": 0.0521, "12 eV": 0.644, "15 eV": 2.68, "20 eV": 6.59, "30 eV": 11.8, "50 eV": 16.0, "70 eV": 16.7, "100 eV": 16.2, "200 eV": 12.7, "500 eV": 7.46, "1000 eV": 4.52}, "its_peak": {"eV": 70, "Å²": 16.7}, "BEB_rate_coefficient_for_Maxwellian_electrons_m³_per_s": {"kT = 2 eV": {"value": 4.3e-16, "with_the_methods'_highest_and_lowest_ionisation_energies": [4.3e-16, 5.6e-16]}, "kT = 3 eV": {"value": 3.6e-15, "with_the_methods'_highest_and_lowest_ionisation_energies": [3.6e-15, 4.2e-15]}, "kT = 5 eV": {"value": 2.3e-14, "with_the_methods'_highest_and_lowest_ionisation_energies": [2.3e-14, 2.6e-14]}, "kT = 10 eV": {"value": 1.2e-13, "with_the_methods'_highest_and_lowest_ionisation_energies": [1.2e-13, 1.3e-13]}}, "on_G₀W₀'s_levels": {"G₀W₀_levels_[binding_eV,kinetic_eV,electrons,make-up]": [[9.6, 41.6, 4, "61% Br 4p, 30% Ir 5d"], [10.8, 19.7, 2, "100% Br 4p"], [11.0, 22.1, 4, "94% Br 4p"], [12.2, 23.2, 2, "84% Br 4p"], [12.5, 31.4, 4, "67% Br 4p, 26% O 2p"], [13.7, 41.4, 4, "64% Ir 5d, 33% Br 4p"], [14.0, 21.1, 2, "72% Br 4p"], [15.6, 51.8, 4, "49% Ir 5d, 41% O 2p"], [16.0, 65.0, 2, "52% O 2p, 33% Ir 5d"], [24.6, 14.7, 6, "92% Br 4s"], [30.3, 82.7, 2, "81% O 2s"], [63.3, 60.9, 4, "99% Ir 5p", "DFT's"], [64.8, 60.3, 2, "97% Ir 5p", "DFT's"], [107.0, 46.9, 2, "98% Ir 5s", "DFT's"], [526.0, 793.9, 2, "100% O 1s", "DFT's"]], "BEB_cross_section_Å²": {"10 eV": 0.0863, "12 eV": 1.01, "15 eV": 3.75, "20 eV": 8.49, "30 eV": 14.4, "50 eV": 18.8, "70 eV": 19.4, "100 eV": 18.6, "200 eV": 14.5, "500 eV": 8.41, "1000 eV": 5.07}, "its_peak": {"eV": 68, "Å²": 19.4}, "BEB_rate_coefficient_for_Maxwellian_electrons_m³_per_s": {"kT = 2 eV": 5.9e-16, "kT = 3 eV": 4.8e-15, "kT = 5 eV": 3e-14, "kT = 10 eV": 1.5e-13}, "agreement": "Its first level, at 9.64 eV, is 2% below ωB97M-V's vertical ionisation energy without its spin–orbit shift. Its peak is 16% above that on Hartree–Fock's levels, and its rate at kT = 3 eV is 34% above theirs."}, "in_ωB97M-V": {"dipole_moment_D": 0.09, "mean_polarisability_Å³": 16.3}, "atoms_in_ωB97X-D3(BJ)_Å": "Ir 0.000 0.000 0.000; O -0.277 -0.275 1.614; Br -1.563 -0.781 -1.572; Br 0.184 2.215 -0.765; Br 1.948 -0.867 -0.989", "notes_on_the_results": {"doubts": ["In the reference determinant of B2GP-PLYP-D3(BJ), IrOBr3⁺ at the neutral's structure is a mixture of spins (⟨S²⟩ is 1.01, against 0.75 for a pure doublet), which makes B2GP-PLYP-D3(BJ) less sure."]}, "run_times": ["ωB97X-D3(BJ) relaxations of a neutral species, with its vibrations, and its single points in four functionals and with spin–orbit coupling, and its ions at that structure, its Hartree–Fock orbitals and its dipole in small fields, in PySCF (5 atoms): 2,744 s on 8 vCPUs (AMD EPYC).", "ωB97X-D3(BJ) single points of a neutral and its cation, with the neutral's Hartree–Fock orbitals and G0W0 levels, in PySCF (5 atoms): 216 s on 8 vCPUs (Intel Xeon)."]}